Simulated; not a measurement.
{"formula": "K2RuCl2F4", "space_group": "C2/m", "property": "effective masses", "method": {"name": "r²SCAN without spin–orbit coupling or phonons, as the bare bands' conductivity masses, averaged over each edge's carriers at 300 K", "program": "The DFT code and BoltzTraP2 26.3.1"}, "notes": ["A carrier's mass is the harmonic mean over directions.", "The distance to the next band is the least at one k-point, among the states within 0.1 eV of the edge.", "The masses are averaged over magnetic domains.", "The moments are held in their order, which a real crystal may have lost at 300 K. Another order, even of nearly the same energy, can halve or double a heavy mass.", "Values are capped at 50 mₑ. A heavier mass is only rough, and the interpolation's noise can make it far too light.", "The magnetic cell is 4 times as large as the crystal's primitive cell. That folds the bands, so the next band can be the same one, brought from another wavevector.", "The remaining notes are on the crystal's structure and ground state.", "The crystal's structure is within 0.1 Å of space group I4/m.", "r²SCAN can choose the wrong magnetic order, or give one to a crystal that really has none."], "caution": "Some of these results are doubtful; see the notes after them.", "structure": {"cell": {"a": 9.46, "b": 8.723, "c": 6.687, "beta": 134.7}, "sites": [["K", "4g", 0, 0.2495, 0], ["Ru", "2c", 0, 0, 0.5], ["Cl", "4h", 0, 0.2691, 0.5], ["F", "4i", 0.0556, 0, 0.2734], ["F", "4i", 0.2818, 0, 0.8251]], "relaxed_in": "r²SCAN", "starting_structure": "a calculated one from the Alexandria database"}, "values": {"electron_mass_mₑ": "over 50", "electron_masses_by_direction_mₑ": {"along b": "over 50", "at 5° from the normal to the ab plane": "over 50", "at 5° from a": "over 50"}, "electron_density_of_states_mass_mₑ": 19, "effective_density_of_conduction_states_at_300_K_per_cm3": 2.1e+21, "distance_to_the_next_conduction_band_of_its_spin_eV": 0.0, "hole_mass_mₑ": 46, "hole_masses_by_direction_mₑ": {"at 4° from the normal to the ab plane": 28, "along b": 35, "at 4° from a": "over 50"}, "hole_density_of_states_mass_mₑ": 14, "effective_density_of_valence_states_at_300_K_per_cm3": 1.4e+21, "distance_to_the_next_valence_band_of_its_spin_eV": 0.01}, "ground_state": {"method": "r²SCAN", "program": "dft", "energy_above_hull_meV_per_atom": 0, "magnetic_order": "antiferromagnetic", "kind_of_order_is_decided_in_this_method": false}, "notes_on_the_results": {"notes": ["Electrons: 71 mₑ along b, 150 at 5° from the normal to the ab plane and 570 at 5° from a, with a harmonic mean of 130. Their density-of-states mass, with all bands and valleys, is 19.0 mₑ. At the edge's own wavevector, the next band of its spin lies 0.04 eV higher. Among the states within 0.1 eV of the edge, that vertical distance falls to zero.", "Holes: 27.8 mₑ at 4° from the normal to the ab plane, 35.4 along b and 830 at 4° from a, with a harmonic mean of 45.8. Their density-of-states mass, with all bands and valleys, is 14.5 mₑ. At the edge's own wavevector, the next band of its spin lies 0.04 eV lower. Among the states within 0.1 eV of the edge, that vertical distance falls to about 0.01 eV.", "The gap of these bands, 0.67 eV, is well under HSE06's, 2.27, so their edges may be other states than the real ones, or have other shapes.", "The remaining notes are on the crystal's structure and ground state.", "The crystal's relaxation began in space group I4/mmm with 9 atoms in the primitive cell, and didn't keep that symmetry.", "The magnetic order is undecided, since the lowest states are too close to rank with confidence.", "The gap depends on the order: in r²SCAN and on the same k-points, another state, with a net moment of 2.0 μB per formula unit, has a gap that is 0.06 eV narrower.", "Without a U, the gap in r²SCAN of a compound with moments on an open d shell can be several times too narrow.", "The ground state leaves out spin–orbit coupling, which is strong on Ru, and can change or remove the moments, and with them the order and any gap."], "on_the_method": {"known_error": "We have no test on magnets or on bands as narrow as its electrons' and holes', whose masses depend strongly on the functional, and whose real carriers often hop as small polarons."}}, "run_times": {"this_property": ["r²SCAN single point with band energies, 5 runs (36 atoms, 60 k-points, spin-polarised): from 1.9 min (bands at 24 k-points) to 6.1 min (bands at 320 k-points) on 16 vCPUs (Intel Xeon), summing to 19 min.", "BoltzTraP2, band interpolation and Boltzmann transport (36 atoms, 12 bands, 37 irreducible k-points): 3 s on 4 vCPUs (AMD EPYC).", "Together these used 5.2 vCPU-hours."]}}